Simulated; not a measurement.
{"formula": "Rb2Mn(SO4)F3", "space_group": "P2_1/c", "property": "Bader charges", "method": {"name": "r²SCAN+U (U = 1.7 eV on Mn), with Bader's analysis of the density", "program": "our DFT code", "known_error": "In our tests on over 100 crystals, our DFT code's and VASP's mean charges of an element differed by 0.01 e in the median, and by about 0.3 e at most, in perchlorates, where our DFT code's match a calculation with all the electrons."}, "notes": ["Sites are numbered by element in the order of the structure's list, and are given only where an element's atoms differ by 0.05 e or more.", "A Bader charge is not an oxidation state: in a salt it's usually smaller, and in an alloy it also counts how the atoms share the space.", "Our own script averages the atoms' charges, and gives any maximum of the density on a bond between two like atoms of a non-metal or metalloid to those atoms.", "The remaining notes are on the crystal's structure and ground state.", "In our tests on oxides, the gap in r²SCAN with a U missed measured ones by 0.5 eV on average, and was about as often too wide as too narrow.", "r²SCAN+U can choose the wrong magnetic order, or give one to a crystal that really has none."], "values": {"mean_charges_e": {"Rb": 0.92, "Mn": 2.01, "S": 4.06, "O": -1.42, "F": -0.75}, "charges_of_unlike_sites_e": {"O1": -1.43, "O2": -1.43, "O3": -1.44, "O4": -1.38}, "mean_basin_volumes_Å3": {"Rb": 26.6, "Mn": 7.7, "S": 3.6, "O": 17.0, "F": 15.4}}, "structure": {"cell": {"a": 7.322, "b": 11.139, "c": 8.813, "beta": 92.64}, "sites": [["Rb", "4e", 0.1967, 0.19, 0.3267], ["Rb", "4e", 0.2961, 0.6897, 0.8222], ["Mn", "2a", 0, 0, 0], ["Mn", "2b", 0.5, 0, 0], ["S", "4e", 0.2502, 0.0013, 0.6957], ["O", "4e", 0.106, 0.0561, 0.788], ["O", "4e", 0.175, 0.5971, 0.103], ["O", "4e", 0.3353, 0.0953, 0.6076], ["O", "4e", 0.394, 0.5552, 0.3043], ["F", "4e", 0.0274, 0.6587, 0.455], ["F", "4e", 0.239, 0.0036, 0.1011], ["F", "4e", 0.4793, 0.1583, 0.9448]], "relaxed_in": "r²SCAN+U (U = 1.7 eV on Mn)", "starting_structure": "a measured one from the Crystallography Open Database"}, "ground_state": {"method": "r²SCAN+U", "program": "our DFT code", "energy_above_hull_meV_per_atom": 0, "magnetic_order": "antiferromagnetic"}, "run_times": {"this_property": ["Our DFT code, r²SCAN+U single point with Bader charges (44 atoms, 60 k-points, spin-polarised): 2.2 min on 16 vCPUs (AMD EPYC)."]}}